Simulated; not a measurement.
{"formula": "BaPd6Al12", "space_group": "R-3m", "property": "electric field gradients and quadrupole couplings", "method": {"name": "r²SCAN", "program": "our DFT code", "known_error": "In our tests on 74 crystals, 83 quadrupole couplings of various elements lay typically 10% from the measured ones, and within 25% four times in five, though small ones can be far off."}, "notes": ["The gradients are for atoms at rest. Vzz is the tensor's principal value of largest size. A coupling is the size of eQVzz/h, for the isotope's tabulated quadrupole moment Q (Stone, IAEA, INDC(NDS)-0833, 2021). A site's number counts its element's sites in the structure's order.", "The gradient at Pd is what is left of large parts that cancel. In our repeats of gradients over 0.3 × 10²¹ V/m² that passed our other checks, our DFT code's and VASP's sizes differed by over a quarter at 3 of 36 sites of Pd and 12 of 55 of Pt."], "caution": "Some of these results are doubtful; see the notes after them.", "structure": {"cell": {"a": 11.424, "c": 8.787}, "sites": [["Ba", "3a", 0, 0, 0], ["Pd", "18h", 0.1414, 0.8586, 0.5853], ["Al", "18g", 0.382, 0, 0.5], ["Al", "18h", 0.0881, 0.9119, 0.3266]], "relaxed_in": "r²SCAN", "starting_structure": "a calculated one from the Alexandria database"}, "values": {"sites": {"Ba": {"Vzz_1e21_V_per_m2": 4.31, "asymmetry": 0.0, "isotope": "137Ba", "quadrupole_coupling_size_MHz": 24.6, "highest_NQR_line_MHz": 12.3}, "Pd": {"Vzz_1e21_V_per_m2": -1.84, "asymmetry": 0.96, "isotope": "105Pd", "quadrupole_coupling_size_MHz": 29.4, "highest_NQR_line_MHz": 7.83}, "Al1": {"Vzz_1e21_V_per_m2": 1.47, "asymmetry": 0.98, "isotope": "27Al", "quadrupole_coupling_size_MHz": 5.21, "highest_NQR_line_MHz": 1.38}, "Al2": {"Vzz_1e21_V_per_m2": 1.81, "asymmetry": 0.76, "Vzz_axis": "at right angles to c", "isotope": "27Al", "quadrupole_coupling_size_MHz": 6.4, "highest_NQR_line_MHz": 1.76}}}, "ground_state": {"method": "r²SCAN", "program": "our DFT code", "energy_above_hull_meV_per_atom": 59, "magnetic_order": "none"}, "notes_on_the_results": {"notes": ["By Löwdin's projections, Al1's p orbital along the axis of Vzz holds 0.68 electrons, and the two across it 0.75 each on average; Al2's p orbital along the axis of Vzz holds 0.64 electrons, and the two across it 0.74 each on average. These counts move charge from anions to cations, so they compare only between sites with like neighbours, and to about 0.03 electron. In our tests an imbalance of under 0.2 electron followed the gradient poorly.", "At Ba and Pd, a coarser mesh of k-points may change the gradient by up to a quarter, or by 0.04 × 10²¹ V/m² where it is small.", "Where the asymmetry is near 1, Vzz's sign and axis say little."]}, "run_times": {"this_property": ["Our DFT code, r²SCAN single point with electric field gradients, 2 runs (19 atoms): 9 s (7×7×7 k-mesh) and 15 s (9×9×9 k-mesh) on 16 vCPUs (AMD EPYC).", "Our DFT code, r²SCAN single point (19 atoms, 7×7×7 k-mesh): 13 s on 16 vCPUs (AMD EPYC).", "Together these used 9.9 vCPU-minutes."]}}